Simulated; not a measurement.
{"formula": "Ni6PdO8", "space_group": "Fm-3m", "property": "infrared spectrum", "method": {"name": "r²SCAN+U (U = 2.4 eV on Ni), from the harmonic vibrations at Γ and the Born charges, with those charges from Berry phases, and with the electronic permittivity in HSE06", "program": "dft", "known_error": "In our tests of r²SCAN on 200 measured infrared and Raman lines of 41 crystals, half of the frequencies were within 1.6% and nine in ten within 7%, soft ones worst, but no intensity was compared with a measurement; none of those tests was on a magnet."}, "notes": ["In our tests HSE06's electronic permittivity was 5% below the measured one in MnO, and 7 to 25% below PBEsol+U's in four oxides.", "By symmetry, the optical modes are A1g + Eg + 2T2g, seen in Raman spectra alone; 6T1u, seen in infrared spectra alone; and A2u + Eu + T1g + 3T2u, seen in neither.", "Only a few kinds of bond are examined in naming a mode's motion, so it may also stretch others.", "The magnetic order has less symmetry than the atoms, and the modes are averaged over its domains, so any splitting that it causes is left out.", "The lines are at their harmonic, transverse frequencies. Stability away from Γ wasn't calculated. Intensities are areas, averaged over directions and for a mole of the formula as it's written. A relative one has the largest as 100, and is null where symmetry forbids the line. Only the main shares of the kinetic energy are given.", "The remaining notes are on the crystal's structure and ground state.", "In our tests on oxides of divalent Mn or Ni, the gap in r²SCAN with a U was mostly too narrow, by up to 1.8 eV.", "r²SCAN+U can choose the wrong magnetic order, or give one to a crystal that really has none."], "values": {"infrared_active_lines": 6, "strongest_line_cm-1": 400, "its_intensity_km_per_mol": 4463, "total_intensity_km_per_mol": 7448, "highest_polar_longitudinal_frequency_cm-1": 643, "lines": [{"frequency_cm-1": 155, "symmetry": "T2u", "relative_intensity": null, "raman_active": false, "kinetic_energy": "Ni 97%"}, {"frequency_cm-1": 191, "symmetry": "T1u", "relative_intensity": 3, "raman_active": false, "kinetic_energy": "Ni 50%, Pd 37%"}, {"frequency_cm-1": 204, "symmetry": "Eu", "relative_intensity": null, "raman_active": false, "kinetic_energy": "Ni 100%"}, {"frequency_cm-1": 214, "symmetry": "T2u", "relative_intensity": null, "raman_active": false, "kinetic_energy": "Ni 97%"}, {"frequency_cm-1": 243, "symmetry": "T1u", "relative_intensity": 0, "raman_active": false, "kinetic_energy": "Ni 94%"}, {"frequency_cm-1": 302, "symmetry": "T1u", "relative_intensity": 18, "raman_active": false, "kinetic_energy": "Ni 79%"}, {"frequency_cm-1": 316, "symmetry": "T1g", "relative_intensity": null, "raman_active": false, "kinetic_energy": "O 100%", "motion": "stretches Ni–O"}, {"frequency_cm-1": 329, "symmetry": "A2u", "relative_intensity": null, "raman_active": false, "kinetic_energy": "Ni 100%"}, {"frequency_cm-1": 332, "symmetry": "T2g", "relative_intensity": null, "raman_active": true, "kinetic_energy": "O 100%", "motion": "stretches Ni–O"}, {"frequency_cm-1": 400, "symmetry": "T1u", "relative_intensity": 100, "raman_active": false, "kinetic_energy": "O 85%", "motion": "stretches Ni–O"}, {"frequency_cm-1": 438, "symmetry": "T2u", "relative_intensity": null, "raman_active": false, "kinetic_energy": "O 93%", "motion": "stretches Ni–O"}, {"frequency_cm-1": 468, "symmetry": "T1u", "relative_intensity": 5, "raman_active": false, "kinetic_energy": "O 96%", "motion": "stretches Ni–O"}, {"frequency_cm-1": 534, "symmetry": "T2g", "relative_intensity": null, "raman_active": true, "kinetic_energy": "O 100%", "motion": "stretches Ni–O"}, {"frequency_cm-1": 542, "symmetry": "Eg", "relative_intensity": null, "raman_active": true, "kinetic_energy": "O 100%", "motion": "stretches Pd–O"}, {"frequency_cm-1": 579, "symmetry": "A1g", "relative_intensity": null, "raman_active": true, "kinetic_energy": "O 100%", "motion": "stretches Pd–O"}, {"frequency_cm-1": 582, "symmetry": "T1u", "relative_intensity": 40, "raman_active": false, "kinetic_energy": "O 75%, Pd 24%", "motion": "stretches Pd–O"}]}, "structure": {"cell": {"a": 8.391}, "sites": [["Ni", "24d", 0, 0.25, 0.25], ["Pd", "4a", 0, 0, 0], ["O", "8c", 0.25, 0.25, 0.25], ["O", "24e", 0.2373, 0, 0]], "relaxed_in": "r²SCAN+U (U = 2.4 eV on Ni)", "starting_structure": "a calculated one from the Open Quantum Materials Database"}, "ground_state": {"method": "r²SCAN+U", "program": "dft", "energy_above_hull_meV_per_atom": 1, "magnetic_order": "antiferromagnetic"}, "notes_on_the_results": {"notes": ["The Born charges, as means over directions and each element's atoms, are 2.20 for Ni, 2.56 for Pd and −1.97 for O. A line's dipole needn't follow from the mean Born charges, since their principal values run from 1.38 to 2.98 for Ni. A flat surface's strongest phonon polariton, at which the permittivity is −1, lies at 629 cm⁻¹, and most of its motion is that of lines of higher frequency than the one at 400 cm⁻¹."]}, "run_times": {"this_property": ["r²SCAN+U finite-difference Γ-point phonons with their ground state (15 atoms, 5×5×5 k-mesh, spin-polarised): 91 s on 16 vCPUs (AMD EPYC).", "r²SCAN+U single point with Berry-phase polarisation, 8 runs (15 atoms, 5×5×5 k-mesh, spin-polarised): 30 to 79 s each on 4 vCPUs (Intel Xeon), summing to 7.5 min.", "r²SCAN+U single point with Berry-phase polarisation, 4 runs (15 atoms, 5×5×5 k-mesh, spin-polarised): 10 to 40 s each on 16 vCPUs, summing to 1.8 min.", "HSE06 single point (15 atoms, 3×3×3 k-mesh, spin-polarised): 28 s on 16 vCPUs (Intel Xeon).", "HSE06 DFPT permittivity and Born charges with their ground state (15 atoms, 3×3×3 k-mesh, further k-points of its own for the field's response, spin-polarised): 2.5 min on 16 vCPUs (AMD EPYC).", "Together these used 2.2 vCPU-hours."]}}